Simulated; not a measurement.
{"formula": "Ba2SrThTe7", "space_group": "Imm2", "property": "Bader charges", "method": {"name": "r²SCAN+rVV10, with Bader's analysis of the density", "program": "our DFT code", "known_error": "In our tests on over 100 crystals, our DFT code's and VASP's mean charges of an element differed by 0.01 e in the median, and by about 0.3 e at most, in perchlorates, where our DFT code's match a calculation with all the electrons."}, "notes": ["Sites are numbered by element in the order of the structure's list, and are given only where an element's atoms differ by 0.05 e or more.", "A Bader charge is not an oxidation state: in a salt it's usually smaller, and in an alloy it also counts how the atoms share the space.", "Our own script averages the atoms' charges, and gives any maximum of the density on a bond between two like atoms of a non-metal or metalloid to those atoms.", "The values leave out spin–orbit coupling.", "The remaining notes are on the crystal's structure and ground state.", "The ground state's two gaps alone don't show whether spin–orbit coupling has inverted the bands."], "caution": "The crystal's structure or ground state is in some doubt; see the notes after the results.", "structure": {"cell": {"a": 6.218, "b": 13.187, "c": 10.028}, "sites": [["Ba", "4d", 0, 0.2606, 0], ["Sr", "2a", 0, 0, 0.2867], ["Th", "2b", 0, 0.5, 0.3846], ["Te", "2a", 0, 0, 0.9483], ["Te", "4c", 0.2759, 0, 0.5891], ["Te", "4d", 0, 0.2614, 0.3436], ["Te", "4d", 0, 0.3957, 0.6801]], "relaxed_in": "r²SCAN+rVV10", "starting_structure": "a calculated one, made by putting other elements into a structure from the Materials Project or the Crystallography Open Database and relaxing it with the learned potential PET-OMat"}, "values": {"mean_charges_e": {"Ba": 1.4, "Sr": 1.49, "Th": 2.03, "Te": -0.9}, "charges_of_unlike_sites_e": {"Te1": -1.2, "Te2": -0.65, "Te3": -1.24, "Te4": -0.67}, "mean_basin_volumes_Å3": {"Ba": 28.9, "Sr": 20.7, "Th": 23.1, "Te": 44.1}}, "ground_state": {"method": "r²SCAN+rVV10", "program": "our DFT code", "energy_above_hull_meV_per_atom": 52, "magnetic_order": "none"}, "notes_on_the_results": {"notes": ["The remaining notes are on the crystal's structure and ground state.", "In r²SCAN+rVV10, a gap as narrow as this crystal's is often half the real one, or less."]}, "run_times": {"this_property": ["Our DFT code, r²SCAN+rVV10 single point with Bader charges (11 atoms, 96 k-points): 96 s on 4 vCPUs (Intel Xeon)."]}}